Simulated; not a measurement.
{"formula": "Fe4RhIr3", "space_group": "Pmmm", "property": "magnetic moments under pressure", "method": {"name": "r²SCAN, from cells of slightly less and more volume with the shape and atoms relaxed, at 0 K", "program": "dft", "known_error": "In our tests of r²SCAN on three strongly magnetic metals, the net moment's fall with pressure was within 12% of the measured one in two of them, but three times too small in YFe₂, and in 29 crystals whose d ln m/d ln V was 1 or more, another meta-GGA found no magnetic order in half, and typically differed by a factor of two in the rest."}, "notes": ["The values leave out spin–orbit coupling.", "The remaining notes are on the crystal's structure and ground state.", "r²SCAN puts the magnetic metals Cr, Fe and Co too low in energy beside many of their compounds, so one that has been made can seem unstable, most of all where that element is among its competing phases.", "r²SCAN can give a metal moments that are too large, or that the real one lacks, and can choose the wrong order."], "caution": "The crystal's structure or ground state is in some doubt; see the notes after the results.", "structure": {"cell": {"a": 2.994, "b": 4.221, "c": 8.439}, "sites": [["Fe", "1a", 0, 0, 0], ["Fe", "1c", 0, 0, 0.5], ["Fe", "2r", 0, 0.5, 0.2494], ["Rh", "1f", 0.5, 0.5, 0], ["Ir", "1h", 0.5, 0.5, 0.5], ["Ir", "2s", 0.5, 0, 0.2492]], "relaxed_in": "r²SCAN", "starting_structure": "a calculated one from the Alexandria database"}, "values": {"log_moment_slope_with_log_volume": 0.43, "hydrostatic_bulk_modulus_GPa": 246}, "ground_state": {"method": "r²SCAN", "program": "dft", "energy_above_hull_meV_per_atom": 3, "magnetic_order": "antiferromagnetic"}, "notes_on_the_results": {"notes": ["With 2% less and more volume (steps of 0.02 in ln V), and the shape and atoms relaxed, in the same magnetic order, the pressure changes by +5.16 and −4.70 GPa, which is a bulk modulus of 246 GPa. Each 1% of volume changes a by 0.31%, b by 0.34% and c by 0.35%.", "The integral of the spin density's size, which is 1.83 μB per atom, changes by −0.89% when squeezed and by +0.85% when stretched, so d ln m/d ln V is 0.43.", "The remaining notes are on the crystal's structure and ground state.", "The crystal's relaxation moved far from the starting structure."]}, "run_times": {"this_property": ["r²SCAN relaxation in a fixed cell, 8 runs (16 atoms, 420 k-points, spin-polarised): from 27 s (1 step) to 84 s (4 steps) on 16 vCPUs (Intel Xeon), summing to 5.3 min."]}}